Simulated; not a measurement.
{"formula": "La2RhZn5", "space_group": "Cmcm", "property": "electric field gradients and quadrupole couplings", "method": {"name": "r²SCAN", "program": "dft", "known_error": "In our tests on 74 crystals, 83 quadrupole couplings of various elements lay typically 10% from the measured ones, and within 25% four times in five, though small ones can be far off."}, "notes": ["The gradients are for atoms at rest. Vzz is the tensor's principal value of largest size. A coupling is the size of eQVzz/h, for the isotope's tabulated quadrupole moment Q (Stone, IAEA, INDC(NDS)-0833, 2021). A site's number counts its element's sites in the structure's order."], "caution": "Some of these results are doubtful; see the notes after them.", "structure": {"cell": {"a": 4.326, "b": 16.317, "c": 9.08}, "sites": [["La", "4a", 0, 0, 0], ["La", "4c", 0, 0.1885, 0.25], ["Rh", "4c", 0, 0.5587, 0.25], ["Zn", "4c", 0, 0.4025, 0.25], ["Zn", "8f", 0, 0.1891, 0.6123], ["Zn", "8f", 0, 0.3478, 0.5137]], "relaxed_in": "r²SCAN", "starting_structure": "a calculated one from the Alexandria database"}, "values": {"sites": {"La1": {"Vzz_1e21_V_per_m2": 4.93, "asymmetry": 0.21, "Vzz_axis": "along c", "isotope": "139La", "quadrupole_coupling_size_MHz": 24.5, "highest_NQR_line_MHz": 5.24}, "La2": {"Vzz_1e21_V_per_m2": -11.8, "asymmetry": 0.72, "Vzz_axis": "along a", "isotope": "139La", "quadrupole_coupling_size_MHz": 59.0, "highest_NQR_line_MHz": 11.9}, "Rh": {"Vzz_1e21_V_per_m2": 10.4, "asymmetry": 0.14}, "Zn1": {"Vzz_1e21_V_per_m2": 3.89, "asymmetry": 0.39, "isotope": "67Zn", "quadrupole_coupling_size_MHz": 11.5, "highest_NQR_line_MHz": 3.35}, "Zn2": {"Vzz_1e21_V_per_m2": 3.81, "asymmetry": 0.84, "isotope": "67Zn", "quadrupole_coupling_size_MHz": 11.2, "highest_NQR_line_MHz": 3.05}, "Zn3": {"Vzz_1e21_V_per_m2": 3.39, "asymmetry": 0.26, "isotope": "67Zn", "quadrupole_coupling_size_MHz": 9.99, "highest_NQR_line_MHz": 2.96}}}, "ground_state": {"method": "r²SCAN", "program": "dft", "energy_above_hull_meV_per_atom": 67, "magnetic_order": "none"}, "notes_on_the_results": {"notes": ["At Rh, Zn1, Zn2 and Zn3, a coarser mesh of k-points may change the gradient by up to a quarter, or by 0.04 × 10²¹ V/m² where it is small.", "Where the asymmetry is near 1, Vzz's sign and axis say little."]}, "run_times": {"this_property": ["r²SCAN single point with electric field gradients, 2 runs (16 atoms): 18 s (270 k-points) and 25 s (600 k-points) on 16 vCPUs (AMD EPYC)."]}}